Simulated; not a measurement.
{"step": "Ru(PF3)5* → Ru(PF3)4* + PF3*", "face": "Ru(0001)", "about": "Part of a network of reactions for the thermal atomic layer deposition of Ru on itself. The slab was cut from the crystal at rev-vdW-DF2's lattice (a = 2.711, c = 4.276 Å), and is 6.4 Å thick, with its lowest 50% of atoms held. In rev-vdW-DF2's tests of this slab with Cl, CO and an adatom, a finer k-mesh than the energies' moved an energy of adsorption by up to 0.01 eV (0.5%), a wider cell (where the site was the same) by 0.01 eV (0.6%), and more held layers by 0.07 eV (3.3%), where the percentages are of those energies' mean size.", "method": "Plane-wave PAW DFT in our DFT code. rev-vdW-DF2 made the structures and vibrations, from starts that learned potentials proposed, and r²SCAN+rVV10, optB88-vdW and RPBE are single points on those structures. optB88-vdW is close kin to rev-vdW-DF2, so their agreement shows little, and RPBE has no dispersion, so it binds large fragments too weakly. A star marks what is adsorbed. Each fragment is alone in its cell on a clean face, where a film that grows is crowded and rough. Energies are electronic, with no zero-point energy unless they say so. The slab is Ru100, with its lowest 50 atoms held, in a cell of 1.59 nm² by 27.5 Å, with a dipole correction. Its k-mesh is 2×2 shifted for structures and 3×3 shifted for energies, which are extrapolated from a Gaussian smearing of 0.2 eV. Each energy had a search for lower electronic states. rev-vdW-DF2's also tested for a magnet, and the other methods have spin only where it found one. Wavenumbers are with the slab held still, so by the reduced mass the stretch of a bond to one of its atoms is too low, by up to about half where that atom is much the lighter. Reactants and products are each at their lowest found, and apart, from runs that aren't among those timed here. For a metal complex that any cycle doses, a whole silane, H2, O2, O3 and N2O, that is only among the forms in which it lands from the gas. Free molecules and solids were relaxed in rev-vdW-DF2 too, in cells and meshes of their own, and each method has one cutoff for them and the slab. Atoms count as bonded within 1.22 times the sum of their covalent radii plus 0.1 Å, and hollows of different stacking aren't told apart.", "search": "The learned potential PET-MAD began 18 scans and 40 guesses with the bonds half made, and refined the lowest, which it also tried at 24 other places. Another learned potential climbed from 32 copies of the lowest tops. DFT tried 3 of the lowest paths, and a lower one may exist. Moves between sites and conformers are taken to be faster than the step. One calculator jumped between all these structures, which is the likely cause of any warning on its trajectory's energy.", "known_errors": ["Against 15 barriers of small molecules on Ru, Rh, Ir and NiAl, derived from measurements (three are those of functionals that match molecular beams, one of them RPBE), the mean absolute error was 0.41 eV (46% of the mean size) in rev-vdW-DF2, 0.50 (55%) in r²SCAN+rVV10, 0.35 (39%) in optB88-vdW and 0.16 (18%) in RPBE. On average rev-vdW-DF2 put the 7 from the gas 0.56 eV (77%) too low, the 5 splittings on the surface 0.29 eV (31%) too low and the 3 recombinations 0.28 eV (22%) too high. In rev-vdW-DF2, 29 differences between them of over 0.2 eV (0.87 on average) were 58% off, and 86% had the right sign. So rev-vdW-DF2 missed our pass mark (0.2 eV and 25%, with differences under 50% off and 85% right in sign). RPBE met it. Trends between faces are barely tested. No measured case had a halogen, a precursor or a large ligand, or was on Mo or a silicide.", "In all 26 whole reactions that were checked against tabulated enthalpies (of metal halides, carbonyls and RuO₄), all four methods put the way from the gaseous precursor to the film too far uphill, by a mean 1.6 to 1.9 eV a molecule (47% to 57% of the mean size). Their spread doesn't show this error, and how it's shared among the steps is unknown.", "A random 162 steps were searched again on PET-MAD alone, about three times as hard and from another seed. In rev-vdW-DF2 its top was over 0.1 eV lower (about 14% of a typical barrier) in 24, and that much higher in 11. Only 10 of the lower ones were converged saddles that lead to the products, and those were at most 0.5 eV lower.", "As a test of the program alone, VASP made r²SCAN+rVV10 single points on the same structures for 1099 steps of smaller fragments without spin. Its barriers differed from our DFT code's by a mean 0.004 eV (0.6% of their mean size), and by at most 0.03."], "outcome": "The top is a saddle that was converged on DFT's forces, with a negative curvature along its mode. DFT relaxations from its two sides gave the structures before and after it. Those could stop at 0.05 eV/Å, so either may be a shelf and no true minimum. The saddle's mode hardly changes the reacting Ru–P distance, so it's mainly another motion, such as a turn, a slide or an approach to the slab.", "top_above_the_reactants_eV": {"rev-vdW-DF2": 0.44, "r²SCAN+rVV10": 0.15, "optB88-vdW": 0.4, "RPBE": 1.64, "range": "1.49 eV, 227% of their mean size (0.29 eV without RPBE)"}, "top_above_the_free_molecule_eV": {"rev-vdW-DF2": -0.07, "r²SCAN+rVV10": -0.64, "optB88-vdW": -0.34, "RPBE": 2.06, "range": "2.70 eV, 347% of their mean size (0.57 eV without RPBE)", "signs": "differ, but only by RPBE's"}, "reaction_energy_eV": {"rev-vdW-DF2": -2.85, "r²SCAN+rVV10": -3.44, "optB88-vdW": -2.67, "RPBE": -1.14, "range": "2.30 eV, 91% of their mean size (0.77 eV without RPBE)", "signs": "agree"}, "rates": {"about": "By transition-state theory, at kT/h over the highest in free energy of the top and the two sides, with no tunnelling, diffusion or count of equivalent paths. Where two fragments meet, a constant is per site, and is to be multiplied by both coverages. The adsorbate's atoms vibrate harmonically on a rigid slab, with imaginary modes and those under 50 cm⁻¹ raised to that, which understates the entropy of what is loosely bound.", "°C": [200, 300, 400], "forward": {"rev-vdW-DF2_zero_point_change_to_the_top_eV": -0.02, "rev-vdW-DF2_prefactor_over_the_top_at_300_°C_per_s": "1.7e+11", "log10_rate_constant_per_s": {"rev-vdW-DF2": [6.7, 7.5, 8.1], "r²SCAN+rVV10": [9.8, 10.0, 10.2], "optB88-vdW": [7.1, 7.8, 8.3], "RPBE": [-6.1, -3.1, -1.0], "range": [15.9, 13.1, 11.2], "range_without_RPBE": [3.1, 2.5, 2.1]}}, "backward": {"rev-vdW-DF2_zero_point_change_to_the_top_eV": 0.03, "rev-vdW-DF2_prefactor_over_the_top_at_300_°C_per_s": "1.9e+12", "log10_rate_constant_per_s": {"rev-vdW-DF2": [-23.1, -16.9, -12.6], "r²SCAN+rVV10": [-26.3, -19.6, -14.9], "optB88-vdW": [-20.7, -15.0, -11.0], "RPBE": [-17.7, -12.5, -8.8], "range": [8.6, 7.1, 6.1], "range_without_RPBE": [5.6, 4.6, 3.9]}}, "from_the_gas": {"about": "Of an ideal gas that is trapped at every collision, and then either leaves or takes this step, on 15 sites a nm².", "collisions_per_site_and_s_at_10_Pa": [3500.0, 3200.0, 2900.0], "log10_chance_per_collision": {"rev-vdW-DF2": [-6.2, -6.2, -6.1], "r²SCAN+rVV10": [-0.4, -1.2, -1.9], "optB88-vdW": [-3.3, -3.8, -4.1], "RPBE": [-28.9, -24.9, -22.1], "range": [28.5, 23.7, 20.2], "range_without_RPBE": [5.8, 5.0, 4.2]}}}, "in_rev-vdW-DF2": {"apart": {"Ru(PF3)5*": "no bond to the slab", "Ru(PF3)4*": "Ru to 3 Ru; P to 1 Ru; F to 1 Ru", "PF3*": "P to 1 Ru"}, "along_the_path": {"before": {"eV_against_the_top_on_the_structures_mesh": -0.42, "parting_Ru1–P7_Å": 2.24, "bonded": "no bond to the slab"}, "top": {"eV_against_the_top_on_the_structures_mesh": 0.0, "parting_Ru1–P7_Å": 2.33, "bonded": "no bond to the slab"}, "after": {"eV_against_the_top_on_the_structures_mesh": -2.46, "parting_Ru1–P7_Å": 4.23, "bonded": "Ru to 3 Ru; P to 1 Ru (×3); F to 1 Ru (×4); P to 3 Ru"}}, "at_the_top": {"bonds_to_the_slab_Å": "none, and the nearest contact is 2.68 Å", "own_bonds_Å": {"Ru1–P3": 2.32, "F2–P3": 1.59, "P3–F4": 1.57, "P3–F5": 1.57, "Ru1–P7": 2.33, "F6–P7": 1.6, "P7–F8": 1.59, "P7–F9": 1.59, "Ru1–P11": 2.26, "F10–P11": 1.57, "P11–F12": 1.57, "P11–F13": 1.57, "Ru1–P15": 2.29, "F14–P15": 1.58, "P15–F16": 1.56, "P15–F17": 1.57, "Ru1–P19": 2.29, "F18–P19": 1.58, "P19–F20": 1.56, "P19–F21": 1.57}, "bader_charge_e": -0.1, "bader_charges_e": {"Ru1": 0.05, "F2": -0.79, "P3": 2.36, "F4": -0.81, "F5": -0.81, "F6": -0.79, "P7": 2.23, "F8": -0.81, "F9": -0.81, "F10": -0.78, "P11": 2.45, "F12": -0.78, "F13": -0.78, "F14": -0.79, "P15": 2.38, "F16": -0.8, "F17": -0.82, "F18": -0.79, "P19": 2.39, "F20": -0.8, "F21": -0.82}, "work_function_eV": {"clean": 5.29, "with_it": 4.69}, "largest_move_of_a_slab_atom_Å": 0.14, "wavenumbers_cm-1": "53i 4i 15 21 24 39 41 42 45 59 63 73 89 98 108 118 119 134 146 156 160 166 186 190 191 194 198 203 208 211 267 280 281 296 312 320 356 357 366 372 382 389 408 470 473 476 480 504 729 750 779 782 797 799 805 806 826 843 855 856 869 871 873", "structure_Å": "Ru1 0.00 0.00 3.57; F2 0.05 2.91 4.98; P3 0.05 2.32 3.51; F4 -1.13 3.21 2.99; F5 1.29 3.15 3.02; F6 -0.04 -2.97 4.59; P7 -0.04 -2.29 3.14; F8 -1.31 -3.14 2.68; F9 1.20 -3.17 2.67; F10 -0.05 -1.28 6.68; P11 -0.01 0.04 5.83; F12 1.20 0.74 6.56; F13 -1.17 0.81 6.55; F14 -2.92 -0.49 4.94; P15 -2.29 -0.04 3.56; F16 -3.14 1.27 3.37; F17 -3.12 -1.06 2.69; F18 2.88 -0.64 4.95; P19 2.29 -0.13 3.58; F20 3.19 1.14 3.42; F21 3.08 -1.16 2.68"}}, "notes": ["Ru(PF3)5* is taken as it lands from the gas, with no full bond from its Ru to the slab. A form with one may be much lower, and may be the one in which it lands on another face.", "Whatever has over nine atoms other than H is in a wider cell than the rest. Each energy is taken against its own cell's clean slab.", "In RPBE the reactant lies above the free molecule at this structure, so that method's rates here mean little."], "run_times": ["a search for a fragment's poses with the learned potential PET-MAD (121 atoms): 1,424 s on 16 vCPUs (AMD EPYC).", "a search for a step's saddles with the learned potential PET-MAD (121 atoms): 2,306 s on 16 vCPUs (AMD EPYC).", "rev-vdW-DF2 search for a saddle and its ends in our DFT code, with the learned potential PET-MAD choosing the steps, 2 runs (121 atoms): 4,363 to 6,461 s each on 16 vCPUs (AMD EPYC).", "rev-vdW-DF2 relaxation of a slab in our DFT code (100 atoms): 82 s on 16 vCPUs (AMD EPYC).", "rev-vdW-DF2 single point on a slab in our DFT code, with a search for lower electronic states, 3 runs (100 to 121 atoms): 43 to 1,274 s each on 16 vCPUs (AMD EPYC).", "r²SCAN+rVV10 single point on a slab in our DFT code, with a search for lower electronic states, 2 runs (100 to 121 atoms): 330 to 669 s each on 16 vCPUs (AMD EPYC).", "optB88-vdW single point on a slab in our DFT code, with a search for lower electronic states, 2 runs (100 to 121 atoms): 94 to 215 s each on 16 vCPUs (AMD EPYC).", "RPBE single point on a slab in our DFT code, with a search for lower electronic states, 2 runs (100 to 121 atoms): 73 to 189 s each on 16 vCPUs (AMD EPYC).", "searches for saddles and their ends with a learned potential, and not DFT (121 atoms): 36 s on one shared H100.", "rev-vdW-DF2 force constants of an adsorbate by finite differences in our DFT code, 4 runs (121 atoms): 1,711 to 2,147 s each on 16 vCPUs (AMD EPYC)."]}